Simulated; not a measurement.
{"formula": "KSb5S8", "space_group": "Pc", "property": "relaxed structure and formation energy", "method": {"name": "r²SCAN+rVV10", "program": "dft", "known_error": "On compounds with a large volume per atom in our tests, it missed measured formation enthalpies by 0.06 eV per atom and volumes by 1.7% on average. Its competing phases and elements may have used any of our builds. Put on one zero, their energies agreed within 0.13 meV per atom in nine of ten, but about one magnetic run in fifty ended in another state."}, "notes": ["The values with spin–orbit coupling rest on a further run, with no atom moved. All the others leave it out.", "The hull is built from a list of measured and predicted phases of these elements, in the same method. Most of those were relaxed by a learned potential and then loosely by DFT, which in a few left the potential's cell as it was.", "A label such as K1 counts that element's sites, in the structure's order.", "The formation energy is relative to bcc K, rhombohedral Sb and orthorhombic S₈.", "Our list of phases has no other structure of this formula, so none was compared.", "The gap in r²SCAN+rVV10 is typically 20 to 30% too narrow, by our tests."], "structure": {"cell": {"a": 8.183, "b": 19.437, "c": 12.074, "beta": 131.16}, "sites": [["K", "2a", 0, 0.0507, 0], ["K", "2a", 0.0763, 0.441, 0.2703], ["Sb", "2a", 0.0549, 0.1294, 0.734], ["Sb", "2a", 0.2591, 0.2606, 0.2551], ["Sb", "2a", 0.2812, 0.2274, 0.5612], ["Sb", "2a", 0.4449, 0.3709, 0.0579], ["Sb", "2a", 0.4847, 0.0457, 0.4684], ["Sb", "2a", 0.5005, 0.4574, 0.7193], ["Sb", "2a", 0.6723, 0.1505, 0.2956], ["Sb", "2a", 0.68, 0.214, 0.0029], ["Sb", "2a", 0.8725, 0.2888, 0.8129], ["Sb", "2a", 0.9149, 0.3519, 0.5328], ["S", "2a", 0.0357, 0.1587, 0.2137], ["S", "2a", 0.0596, 0.4011, 0.8543], ["S", "2a", 0.077, 0.1105, 0.5429], ["S", "2a", 0.0961, 0.4606, 0.5517], ["S", "2a", 0.2483, 0.2781, 0.7317], ["S", "2a", 0.2973, 0.2243, 0.0818], ["S", "2a", 0.413, 0.0817, 0.9563], ["S", "2a", 0.4718, 0.4033, 0.2644], ["S", "2a", 0.513, 0.3423, 0.6034], ["S", "2a", 0.5118, 0.0355, 0.2797], ["S", "2a", 0.5509, 0.4927, 0.0547], ["S", "2a", 0.6286, 0.1972, 0.4648], ["S", "2a", 0.6517, 0.1661, 0.8058], ["S", "2a", 0.8562, 0.323, 0.0057], ["S", "2a", 0.8681, 0.0172, 0.6853], ["S", "2a", 0.914, 0.2936, 0.3518]], "relaxed_in": "r²SCAN+rVV10", "before_relaxation": {"source": "a calculated one from the Materials Project", "space_group": "Pc", "cell": {"a": 8.375, "b": 19.658, "c": 12.339, "beta": 131.91}, "sites": [["K", "2a", 0, 0.0506, 0], ["K", "2a", 0.0701, 0.4425, 0.2672], ["Sb", "2a", 0.0694, 0.1277, 0.739], ["Sb", "2a", 0.2727, 0.2591, 0.261], ["Sb", "2a", 0.2852, 0.2284, 0.5671], ["Sb", "2a", 0.4382, 0.3729, 0.059], ["Sb", "2a", 0.4984, 0.0451, 0.4709], ["Sb", "2a", 0.4991, 0.4591, 0.72], ["Sb", "2a", 0.6744, 0.1516, 0.2994], ["Sb", "2a", 0.695, 0.2163, 0.0095], ["Sb", "2a", 0.8708, 0.2893, 0.8156], ["Sb", "2a", 0.9265, 0.3507, 0.5367], ["S", "2a", 0.0456, 0.1606, 0.2173], ["S", "2a", 0.0553, 0.4003, 0.8542], ["S", "2a", 0.0817, 0.1117, 0.5479], ["S", "2a", 0.1004, 0.459, 0.5546], ["S", "2a", 0.2536, 0.2793, 0.734], ["S", "2a", 0.3062, 0.2233, 0.0896], ["S", "2a", 0.4256, 0.0807, 0.9591], ["S", "2a", 0.4696, 0.4059, 0.2628], ["S", "2a", 0.5157, 0.341, 0.6089], ["S", "2a", 0.5184, 0.037, 0.2827], ["S", "2a", 0.5389, 0.4934, 0.0532], ["S", "2a", 0.6364, 0.1969, 0.4676], ["S", "2a", 0.6543, 0.1684, 0.8114], ["S", "2a", 0.8676, 0.3228, 0.0107], ["S", "2a", 0.8795, 0.0176, 0.6876], ["S", "2a", 0.9205, 0.2935, 0.3573]]}}, "values": {"formation_energy_eV_per_atom": -0.488, "energy_above_hull_meV_per_atom": 0, "cohesive_energy_eV_per_atom": 3.31, "band_gap_eV": 1.77, "gap_is_direct": false, "least_direct_gap_eV": 1.79, "density_g_per_cm3": 4.15, "volume_Å3_per_atom": 25.82, "magnetic_order": "none", "formation_energy_with_spin_orbit_eV_per_atom": -0.48, "band_gap_with_spin_orbit_eV": 1.7, "least_direct_gap_with_spin_orbit_eV": 1.71, "dimensions_of_bonding": 3, "is_polar": true, "nearest_neighbours_Å": {"Sb–S": 2.41, "K–S": 3.14}, "neighbours": {"K1": "9 S at 3.14 to 3.89 Å and 1 Sb at 3.84 Å [1 more S at 4.51 Å]", "K2": "9 S at 3.26 to 3.70 Å", "Sb1 and Sb8": "5 S (3 at 2.42 to 2.55 and 2 at 3.09 to 3.30 Å) [SbS₃ trigonal pyramid; more S from 3.63 Å]", "Sb2 and Sb7": "5 S (4 at 2.41 to 2.89 and 1 at 3.22 to 3.24 Å) [more S from 3.41 Å]", "Sb3": "5 S at 2.45 to 2.75 Å [SbS₅ square pyramid]", "Sb4, Sb5 and Sb10": "4 S (3 at 2.44 to 2.58 and 1 at 3.03 to 3.18 Å) [SbS₄, all to one side, with angles of 78 to 174°; more S from 3.37 Å]", "Sb6": "4 S at 2.48 to 2.80 Å [SbS₄, all to one side, with angles of 80 to 161°]", "Sb9": "5 S (3 at 2.51 to 2.52 and 2 at 2.96 to 3.06 Å)", "S1 and S2": "2 Sb at 2.48 to 2.52 Å (94 to 102° apart) and 1 K at 3.19 to 3.26 Å", "S3": "3 Sb (1 at 2.46, 1 at 2.73 and 1 at 2.74 Å) and 1 K at 3.17 Å", "S4, S10, S11 and S15": "2 Sb at 2.44 to 2.53 Å (97 to 116° apart) and 2 K at 3.23 to 3.44 Å", "S5 and S12": "4 Sb (2 at 2.45 to 2.64 and 2 at 3.09 to 3.30 Å, the nearest two 94° apart)", "S6": "4 Sb (1 at 2.41 and 3 at 2.78 to 3.18 Å) and 1 K at 3.89 Å", "S7": "4 Sb (2 at 2.51 to 2.53 and 2 at 3.17 to 3.41 Å, the nearest two 119° apart) and 1 K at 3.80 Å", "S8": "4 Sb (1 at 2.44 and 3 at 2.80 to 3.24 Å) and 1 K at 3.36 Å", "S9": "3 Sb (1 at 2.52, 1 at 2.68 and 1 at 2.75 Å) and 1 K at 3.70 Å", "S13": "3 Sb (1 at 2.42, 1 at 2.75 and 1 at 2.96 Å) and 1 K at 3.14 Å", "S14": "3 Sb (1 at 2.51, 1 at 2.55 and 1 at 2.89 Å, the nearest two 98° apart) and 1 K at 3.34 Å", "S16": "4 Sb (2 at 2.46 to 2.66 and 2 at 3.22 to 3.41 Å, the nearest two 92° apart) and 1 K at 3.56 Å"}, "shortest_distances_of_other_pairs_Å": {"Sb–Sb": 3.64}, "lowest_mixture_of_other_formulas": [{"formula": "Sb2S3", "space_group": "Pnma", "share_of_atoms": 0.536, "formation_energy_eV_per_atom": -0.319, "structure_is_from": "the Materials Project"}, {"formula": "K2Sb4S7", "space_group": "C2/c", "share_of_atoms": 0.464, "formation_energy_eV_per_atom": -0.669, "structure_is_from": "the Materials Project"}], "energy_above_that_mixture_meV_per_atom": -6}, "measured": ["Measured: optical gap 1.82 eV (crystalline)."], "notes_on_the_results": {"notes": ["DFT reaches this structure both by itself and after a learned potential has taken the relaxation's first steps. No distortion of lower symmetry was looked for, except any that an order of spins or orbitals brings, so the crystal may be unstable against one.", "Through its 4 to 5 S, each Sb shares edges with 1 to 5 Sb, and corners with 1 to 7 Sb (Sb–S–Sb 90 to 174°). That count leaves out K.", "The relaxed crystal is itself among the listed phases, one from the Materials Project, and the Materials Project or the COD lists a sample in its space group.", "No moments survive from a start with parallel spins.", "The band gap is indirect, from a point near k = (0.26, 0, 0.16) to a point near k = (0.17, 0.03, 0.15). At their nearest, the two edges' k-points lie 0.09 Å⁻¹ apart. The least direct gap lies at a point near k = (0.23, 0.06, 0.14). Here k is in the reciprocal axes of the conventional cell."]}, "run_times": {"relaxation_and_ground_state": ["The learned potential PET-MAD, first guess at the structure, which DFT may not use (56 atoms): 15 s on 4 vCPUs (Intel Xeon).", "r²SCAN+rVV10 single point, 4 runs (56 atoms): from 18 s (6 k-points) to 60 s (36 k-points) on 16 vCPUs (Intel Xeon), summing to 2.7 min.", "r²SCAN+rVV10 relaxation, 2 runs (56 atoms): 53 s (6 k-points, 6 steps) and 83 s (8 k-points, 9 steps) on 16 vCPUs (AMD EPYC).", "r²SCAN+rVV10 single point with band energies, 3 runs (56 atoms, 8 k-points): from 54 s (bands at 28 k-points) to 82 s (bands at 44 k-points) on 16 vCPUs, summing to 3.5 min.", "r²SCAN+rVV10+SOC single point with band energies (56 atoms, 6 k-points, bands at 14 k-points): 3.1 min on 16 vCPUs (Intel Xeon).", "Together these used 3.1 vCPU-hours."]}}